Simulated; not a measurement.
{"formula": "FePt9Sn2", "space_group": "P4/mmm", "property": "Mössbauer parameters", "of": {"nucleus": "119Sn"}, "method": {"name": "r²SCAN", "program": "dft", "known_error": "In our tests its isomer shifts missed 27 measured ones by 0.12 mm/s on average, and its splittings were typically a quarter off, and too large for tin(II)."}, "notes": ["The parameters are for atoms at rest. Velocities are for the γ ray of 23.87 keV. The splitting has the sign of eQVzz, for the excited level's tabulated quadrupole moment Q of −132 mb (Stone, IAEA, INDC(NDS)-0833, 2021).", "The hyperfine field rests on the calculated magnetic order, leaves out its orbital and dipolar parts, and isn't given as a value. At Sb in Pd₂MnSb it was 15% too large (Phys. Rev. C 13, OSTI 7362589).", "The isomer shift is against CaSnO₃ or SnO₂, from the density at the nucleus by a straight line that is fitted to the measured shifts of 27 sites. How well it ranks similar crystals hasn't been tested.", "Spin–orbit coupling is left out, which can move the gradients at and beside Pt and Sn. In our tests it moved some heavy elements' by next to nothing, and Bi's in Bi₂Se₃ by over half.", "The gradients are those of the magnetic state, whose order, uneven filling of the orbitals or slight distortion can give a site a gradient or an asymmetry that the structure's symmetry forbids.", "The remaining notes are on the crystal's structure and ground state.", "r²SCAN puts the magnetic metals Cr, Fe and Co too low in energy beside many of their compounds, so one that has been made can seem unstable, most of all where that element is among its competing phases.", "r²SCAN can give a metal moments that are too large, or that the real one lacks, and can choose the wrong order."], "structure": {"cell": {"a": 3.976, "c": 11.969}, "sites": [["Fe", "1a", 0, 0, 0], ["Pt", "1c", 0.5, 0.5, 0], ["Pt", "2e", 0, 0.5, 0.5], ["Pt", "2h", 0.5, 0.5, 0.3301], ["Pt", "4i", 0, 0.5, 0.1573], ["Sn", "2g", 0, 0, 0.3275]], "relaxed_in": "r²SCAN", "starting_structure": "a calculated one from the Alexandria database"}, "values": {"sites": {"Sn": {"isomer_shift_mm_per_s": 1.41, "quadrupole_splitting_mm_per_s": -0.12, "Vzz_1e21_V_per_m2": 1.39, "asymmetry": 0.01, "Vzz_axis": "along c", "contact_hyperfine_field_T": null}}}, "ground_state": {"method": "r²SCAN", "program": "dft", "energy_above_hull_meV_per_atom": 7, "magnetic_order": "antiferromagnetic"}, "notes_on_the_results": {"notes": ["At Sn the calculation gives a contact hyperfine field of size 5.3 T.", "By Löwdin's projections, Sn's valence shell holds 1.45 s and 2.61 p electrons, of which the p orbital along the axis of Vzz holds 0.87 electrons, and the two across it 0.87 each on average. These counts move charge from anions to cations, so they compare only between sites with like neighbours, and to about 0.03 electron. In our tests an imbalance of under 0.2 electron followed the gradient poorly. In a few test crystals an s electron was worth about +3.6 mm/s of shift, and a p electron −0.4."]}, "run_times": {"this_property": ["r²SCAN single point with electric field gradients, 2 runs (24 atoms, spin-polarised): 62 s (270 k-points) and 97 s (480 k-points) on 16 vCPUs (AMD EPYC).", "r²SCAN single point (24 atoms, 300 k-points, spin-polarised): 89 s on 16 vCPUs (AMD EPYC).", "Together these used 66 vCPU-minutes."]}}